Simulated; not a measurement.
{"formula": "RuC4O4", "space_group": "Ibam", "property": "electric field gradients and quadrupole couplings", "method": {"name": "r²SCAN+rVV10", "program": "dft", "known_error": "In our tests on 74 crystals, 83 quadrupole couplings of various elements lay typically 10% from the measured ones, and within 25% four times in five, though small ones can be far off."}, "notes": ["The gradients are for atoms at rest. Vzz is the tensor's principal value of largest size. A coupling is the size of eQVzz/h, for the isotope's tabulated quadrupole moment Q (Stone, IAEA, INDC(NDS)-0833, 2021). A site's number counts its element's sites in the structure's order.", "The remaining notes are on the crystal's structure and ground state.", "The gap in r²SCAN+rVV10 is typically 20 to 30% too narrow, by our tests."], "structure": {"cell": {"a": 6.768, "b": 13.975, "c": 5.726}, "sites": [["Ru", "4c", 0, 0, 0], ["C", "8j", 0.1211, 0.1257, 0], ["C", "8j", 0.2578, 0.9403, 0], ["O", "8j", 0.0904, 0.4045, 0], ["O", "8j", 0.1923, 0.1998, 0]], "relaxed_in": "r²SCAN+rVV10", "starting_structure": "a calculated one from the Materials Project"}, "values": {"sites": {"Ru": {"Vzz_1e21_V_per_m2": 5.62, "asymmetry": 0.1, "isotope": "101Ru", "quadrupole_coupling_size_MHz": 62.6, "highest_NQR_line_MHz": 18.7}, "C1": {"Vzz_1e21_V_per_m2": -6.81, "asymmetry": 0.19}, "C2": {"Vzz_1e21_V_per_m2": -6.81, "asymmetry": 0.2}, "O1": {"Vzz_1e21_V_per_m2": 2.77, "asymmetry": 0.36, "Vzz_axis": "at 90° to its shortest bond (to C)", "isotope": "17O", "quadrupole_coupling_size_MHz": 1.71, "highest_NQR_line_MHz": 0.502}, "O2": {"Vzz_1e21_V_per_m2": 2.89, "asymmetry": 0.44, "Vzz_axis": "at 90° to its shortest bond (to C)", "isotope": "17O", "quadrupole_coupling_size_MHz": 1.79, "highest_NQR_line_MHz": 0.518}}}, "ground_state": {"method": "r²SCAN+rVV10", "program": "dft", "energy_above_hull_meV_per_atom": 230, "magnetic_order": "none"}, "notes_on_the_results": {"notes": ["By Löwdin's projections, O1's p orbital along the axis of Vzz holds 1.45 electrons, and the two across it 1.54 each on average; O2's p orbital along the axis of Vzz holds 1.44 electrons, and the two across it 1.54 each on average. These counts move charge from anions to cations, so they compare only between sites with like neighbours, and to about 0.03 electron. In our tests an imbalance of under 0.2 electron followed the gradient poorly."]}, "run_times": {"this_property": ["r²SCAN+rVV10 single point with electric field gradients (18 atoms, 147 k-points): 9 s on 16 vCPUs (AMD EPYC).", "r²SCAN+rVV10 single point (18 atoms, 147 k-points): 10 s on 16 vCPUs (AMD EPYC).", "Together these used 5.1 vCPU-minutes."]}}